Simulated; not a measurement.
{"formula": "Mn2Mo3O8", "space_group": "P6_3mc", "property": "magnetic order and moments", "units": {"net spin moment": "μB per formula unit", "spin moment of Mn": "μB", "spin moment of Mo": "μB"}, "notes": ["An atom's calculated moment is the spin within a sphere whose radius is about 0.4 of its shortest bond. That isn't what is measured: in an ionic crystal it leaves out part of the ion's spin, a tenth in one test. So no difference from a measured moment is worked out.", "The measured volume is a single paper's, mostly at room temperature, and other papers' can differ from it by 1 or 2%.", "A ground state's magnetic order is among collinear orders.", "A ground state's net spin moment is of the spins alone.", "A ground state's spin moment of Mn is of the spin within an atomic sphere.", "A ground state's spin moment of Mo is of the spin within an atomic sphere.", "A hybrid's magnetic order is among a few collinear orders from r²SCAN's search.", "The starting structure is a measured one from the Crystallography Open Database, with 26 atoms in the primitive cell.", "The ground states with a U are in r²SCAN+U (U = 1.7 eV on Mn and 2.7 eV on Mo) and PBE+U (U = 3.9 eV on Mn and 4.38 eV on Mo).", "Each ground state has the lowest of a few collinear magnetic orders, which needn't be the real crystal's.", "A method without structure_from relaxed the crystal itself. Its time sums all of its runs on this crystal, with any search of magnetic orders. A method with structure_from starts from that ground state, whose runs its time leaves out, and so does one with relaxed_again_from, which then relaxes the crystal by its own method. Runs on elements and free atoms, which many crystals share, are mostly left out too. Machines differ, so like runs' times can differ severalfold. K-points are counted before symmetry."], "caution": "Some of these results are doubtful; see the notes after them.", "calculated": {"the local density approximation": [{"method": "LDA", "program": "our DFT code", "values": {"magnetic order": "ferrimagnetic", "net spin moment": 0.0, "spin moment of Mn": 3.63, "spin moment of Mo": 0.03}, "vCPU_hours": 5.6, "longest_run": "Our DFT code, LDA relaxation (52 atoms, 72 k-points, spin-polarised, 7 steps): 97 s on 16 vCPUs (AMD EPYC)"}], "GGAs": [{"method": "AM05", "program": "VASP 6.6.1", "values": {"magnetic order": "ferrimagnetic", "net spin moment": 0.0, "spin moment of Mn": 3.86, "spin moment of Mo": 0.01}}, {"method": "BLYP", "program": "our DFT code", "values": {"magnetic order": "ferrimagnetic", "net spin moment": 0.0, "spin moment of Mn": 3.96, "spin moment of Mo": 0.01}, "vCPU_hours": 2.9, "longest_run": "Our DFT code, BLYP single point (26 atoms, 196 k-points, spin-polarised): 88 s on 16 vCPUs (Intel Xeon)"}, {"method": "PBE", "program": "VASP 6.6.1", "values": {"magnetic order": "ferrimagnetic", "net spin moment": 0.0, "spin moment of Mn": 3.94, "spin moment of Mo": 0.01}}, {"method": "PBE", "program": "our DFT code", "values": {"magnetic order": "ferrimagnetic", "net spin moment": 0.0, "spin moment of Mn": 3.94, "spin moment of Mo": 0.01}, "vCPU_hours": 2.7, "longest_run": "Our DFT code, PBE relaxation (26 atoms, 144 k-points, spin-polarised, 11 steps): 2.0 min on 16 vCPUs (AMD EPYC)"}, {"method": "PBEsol", "program": "our DFT code", "values": {"magnetic order": "ferrimagnetic", "net spin moment": 0.0, "spin moment of Mn": 3.81, "spin moment of Mo": 0.01}, "vCPU_hours": 2.1, "longest_run": "Our DFT code, PBEsol relaxation (26 atoms, 144 k-points, spin-polarised, 14 steps): 2.0 min on 16 vCPUs (AMD EPYC)"}, {"method": "PBEsol", "program": "VASP 6.6.1", "values": {"magnetic order": "ferrimagnetic", "net spin moment": 0.0, "spin moment of Mn": 3.82, "spin moment of Mo": 0.02}}, {"method": "revPBE", "program": "our DFT code", "values": {"magnetic order": "ferrimagnetic", "net spin moment": 0.0, "spin moment of Mn": 4.02, "spin moment of Mo": 0.01}, "vCPU_hours": 4.2, "longest_run": "Our DFT code, revPBE relaxation (26 atoms, 144 k-points, spin-polarised, 14 steps): 2.0 min on 16 vCPUs (AMD EPYC)"}, {"method": "RPBE", "program": "our DFT code", "values": {"magnetic order": "ferrimagnetic", "net spin moment": 0.0, "spin moment of Mn": 4.04, "spin moment of Mo": 0.0}, "vCPU_hours": 5.1, "longest_run": "Our DFT code, RPBE single point (52 atoms, 54 k-points, spin-polarised, light settings): 2.4 min on 16 vCPUs (Intel Xeon)"}], "GGAs with dispersion forces": [{"method": "BEEF-vdW", "program": "VASP 6.6.1", "values": {"magnetic order": "ferrimagnetic", "net spin moment": 0.0, "spin moment of Mn": 4.06, "spin moment of Mo": 0.0}}, {"method": "optB86b-vdW", "program": "VASP 6.6.1", "values": {"magnetic order": "ferrimagnetic", "net spin moment": 0.0, "spin moment of Mn": 3.88, "spin moment of Mo": 0.01}}, {"method": "optB88-vdW", "program": "VASP 6.6.1", "values": {"magnetic order": "ferrimagnetic", "net spin moment": 0.0, "spin moment of Mn": 3.9, "spin moment of Mo": 0.01}}, {"method": "PBE+D3", "program": "our DFT code", "caution": "Some of these results are doubtful; see the notes after them.", "values": {"magnetic order": "ferrimagnetic", "net spin moment": 0.0, "spin moment of Mn": 3.87, "spin moment of Mo": 0.01}, "vCPU_hours": 2.3, "longest_run": "Our DFT code, PBE+D3 relaxation (26 atoms, 144 k-points, spin-polarised, 11 steps): 76 s on 16 vCPUs (AMD EPYC)"}, {"method": "rev-vdW-DF2", "program": "VASP 6.6.1", "values": {"magnetic order": "ferrimagnetic", "net spin moment": 0.0, "spin moment of Mn": 3.87, "spin moment of Mo": 0.01}}, {"method": "revPBE+D3", "program": "our DFT code", "caution": "Some of these results are doubtful; see the notes after them.", "values": {"magnetic order": "ferrimagnetic", "net spin moment": 0.0, "spin moment of Mn": 3.89, "spin moment of Mo": 0.01}, "vCPU_hours": 2.8, "longest_run": "Our DFT code, revPBE+D3 single point (52 atoms, 54 k-points, spin-polarised, light settings): 99 s on 16 vCPUs (Intel Xeon)"}, {"method": "rVV10", "program": "VASP 6.6.1", "values": {"magnetic order": "ferrimagnetic", "net spin moment": 0.0, "spin moment of Mn": 3.85, "spin moment of Mo": 0.02}}, {"method": "vdW-DF-cx", "program": "VASP 6.6.1", "values": {"magnetic order": "ferrimagnetic", "net spin moment": 0.0, "spin moment of Mn": 3.87, "spin moment of Mo": 0.01}}, {"method": "vdW-DF3-opt2", "program": "VASP 6.6.1", "values": {"magnetic order": "ferrimagnetic", "net spin moment": 0.0, "spin moment of Mn": 3.85, "spin moment of Mo": 0.01}}], "meta-GGAs": [{"method": "LAK", "program": "VASP 6.6.1", "values": {"magnetic order": "ferrimagnetic", "net spin moment": 0.0, "spin moment of Mn": 4.14, "spin moment of Mo": 0.01}}, {"method": "MS2", "program": "VASP 6.6.1", "values": {"magnetic order": "ferrimagnetic", "net spin moment": 0.0, "spin moment of Mn": 4.01, "spin moment of Mo": 0.01}}, {"method": "revTPSS", "program": "VASP 6.6.1", "values": {"magnetic order": "ferrimagnetic", "net spin moment": 0.0, "spin moment of Mn": 3.94, "spin moment of Mo": 0.01}}, {"method": "r²SCAN", "program": "our DFT code", "values": {"magnetic order": "ferrimagnetic", "net spin moment": 0.0, "spin moment of Mn": 4.07, "spin moment of Mo": 0.01}, "vCPU_hours": 7.6, "longest_run": "Our DFT code, r²SCAN relaxation (52 atoms, 45 k-points, spin-polarised, 13 steps): 1.9 min on 16 vCPUs (AMD EPYC)"}, {"method": "r²SCAN", "program": "VASP 6.6.1", "values": {"magnetic order": "ferrimagnetic", "net spin moment": 0.0, "spin moment of Mn": 4.07, "spin moment of Mo": 0.01}}, {"method": "r²SCAN", "program": "ABINIT 10.8.3", "values": {"magnetic order": "ferrimagnetic", "net spin moment": 0.0, "spin moment of Mn": 4.07, "spin moment of Mo": 0.01}}, {"method": "r²SCAN+D3", "program": "our DFT code", "caution": "Some of these results are doubtful; see the notes after them.", "values": {"magnetic order": "ferrimagnetic", "net spin moment": 0.0, "spin moment of Mn": 4.05, "spin moment of Mo": 0.01}, "vCPU_hours": 6.7, "longest_run": "Our DFT code, r²SCAN+D3 relaxation (52 atoms, 45 k-points, spin-polarised, 12 steps): 2.0 min on 16 vCPUs (Intel Xeon)"}, {"method": "r²SCAN+D4", "program": "our DFT code", "values": {"magnetic order": "ferrimagnetic", "net spin moment": 0.0, "spin moment of Mn": 4.05, "spin moment of Mo": 0.01}, "vCPU_hours": 7.6, "longest_run": "Our DFT code, r²SCAN+D4 relaxation (52 atoms, 45 k-points, spin-polarised, 14 steps): 4.5 min on 16 vCPUs (Intel Xeon)"}, {"method": "r²SCAN+rVV10", "program": "our DFT code", "values": {"magnetic order": "ferrimagnetic", "net spin moment": 0.0, "spin moment of Mn": 4.04, "spin moment of Mo": 0.01}, "vCPU_hours": 7.9, "longest_run": "Our DFT code, r²SCAN+rVV10 single point with band energies (26 atoms, 196 k-points, bands at 40 k-points, spin-polarised): 2.0 min on 16 vCPUs (Intel Xeon)"}, {"method": "SCAN", "program": "VASP 6.6.1", "values": {"magnetic order": "ferrimagnetic", "net spin moment": 0.0, "spin moment of Mn": 4.06, "spin moment of Mo": 0.01}}], "functionals with a Hubbard U": [{"method": "PBE+U", "program": "our DFT code", "qualified_as": {"magnetic order": "undecided", "net spin moment": "in its own antiferromagnetic order"}, "caution": "Some of these results are doubtful; see the notes after them.", "values": {"magnetic order": "antiferromagnetic", "net spin moment": 0.0, "spin moment of Mn": 4.25, "spin moment of Mo": 1.13}, "vCPU_hours": 11, "longest_run": "Our DFT code, PBE+U single point (52 atoms, 54 k-points, spin-polarised, light settings): 4.6 min on 16 vCPUs (Intel Xeon)", "notes_on_the_results": {"notes": ["Its relaxation moved far from the starting structure, so its bonding may differ from the real crystal's."]}}, {"method": "r²SCAN+U", "program": "our DFT code", "qualified_as": {"net spin moment": "in its own antiferromagnetic order"}, "values": {"magnetic order": "antiferromagnetic", "net spin moment": 0.0, "spin moment of Mn": 4.17, "spin moment of Mo": 0.03}, "vCPU_hours": 11, "H100_GPU_hours": 0.0017, "longest_run": "Our DFT code, r²SCAN+U single point (52 atoms, 32 k-points, spin-polarised, light settings): 8.5 min on 4 vCPUs (AMD EPYC 7R43)"}, {"method": "PBEsol with its own U and V", "program": "our DFT code", "structure_from": "r²SCAN+U", "calculation": "linear response for U and V", "magnetic_order_of_its_ground_state": "antiferromagnetic", "values": {"spin moment of Mn": 4.2}, "vCPU_hours": 6.9, "longest_run": "Our DFT code, PBEsol+U+V self-consistent Hubbard parameters by DFPT with ground states and bands (26 atoms, 2×2×2 k-mesh, 4-point q-mesh, spin-polarised): 13 min on 32 vCPUs (Intel Xeon)"}, {"method": "r²SCAN with its own U and V", "program": "our DFT code", "structure_from": "r²SCAN+U", "calculation": "linear response for U and V in r²SCAN", "magnetic_order_of_its_ground_state": "antiferromagnetic", "values": {"spin moment of Mn": 4.25}, "vCPU_hours": 108, "longest_run": "Our DFT code, r²SCAN+U+V self-consistent Hubbard parameters by finite-difference linear response in the cell and a supercell, with ground states and bands (208 atoms, 1 k-point, spin-polarised): 1.8 h on 60 vCPUs (AMD EPYC)"}], "hybrid functionals": [{"method": "B3LYP", "program": "our DFT code", "values": {"magnetic order": "ferrimagnetic", "net spin moment": 0.0, "spin moment of Mn": 4.19, "spin moment of Mo": 0.0}, "vCPU_hours": 12, "longest_run": "Our DFT code, B3LYP relaxation (26 atoms, 32 k-points, spin-polarised, 8 steps): 4.5 min on 16 vCPUs (AMD EPYC)"}, {"method": "HSE06", "program": "our DFT code", "values": {"magnetic order": "ferrimagnetic", "net spin moment": 0.0, "spin moment of Mn": 4.2, "spin moment of Mo": 0.0}, "vCPU_hours": 13, "longest_run": "Our DFT code, HSE06 single point (26 atoms, 32 k-points, spin-polarised): 4.2 min on 16 vCPUs (Intel Xeon)"}, {"method": "HSE06+D3", "program": "our DFT code", "caution": "Some of these results are doubtful; see the notes after them.", "values": {"magnetic order": "ferrimagnetic", "net spin moment": 0.0, "spin moment of Mn": 4.16, "spin moment of Mo": 0.0}, "vCPU_hours": 12, "longest_run": "Our DFT code, HSE06+D3 relaxation (26 atoms, 32 k-points, spin-polarised, 8 steps): 4.3 min on 16 vCPUs (AMD EPYC)"}, {"method": "HSEsol", "program": "our DFT code", "values": {"magnetic order": "ferrimagnetic", "net spin moment": 0.0, "spin moment of Mn": 4.15, "spin moment of Mo": 0.0}, "vCPU_hours": 18, "longest_run": "Our DFT code, HSEsol relaxation (26 atoms, 32 k-points, spin-polarised, 8 steps): 18 min on 16 vCPUs (Intel Xeon)"}, {"method": "PBE0", "program": "our DFT code", "values": {"magnetic order": "ferrimagnetic", "net spin moment": 0.0, "spin moment of Mn": 4.2, "spin moment of Mo": 0.0}, "vCPU_hours": 12, "longest_run": "Our DFT code, PBE0 relaxation (26 atoms, 32 k-points, spin-polarised, 7 steps): 3.8 min on 16 vCPUs (AMD EPYC)"}, {"method": "r²SCAN0", "program": "our DFT code", "values": {"magnetic order": "ferrimagnetic", "net spin moment": 0.0, "spin moment of Mn": 4.24, "spin moment of Mo": 0.0}, "vCPU_hours": 12, "longest_run": "Our DFT code, r²SCAN0 relaxation (26 atoms, 32 k-points, spin-polarised, 7 steps): 4.4 min on 16 vCPUs (AMD EPYC)"}, {"method": "r²SCANh", "program": "our DFT code", "values": {"magnetic order": "ferrimagnetic", "net spin moment": 0.0, "spin moment of Mn": 4.16, "spin moment of Mo": 0.0}, "vCPU_hours": 13, "longest_run": "Our DFT code, r²SCANh single point (26 atoms, 32 k-points, spin-polarised): 4.0 min on 16 vCPUs (Intel Xeon)"}]}, "without_a_value": [{"methods": ["r²SCAN-L in VASP"], "why": "Our set-up doesn't run it."}, {"methods": ["OFR2 in VASP"], "why": "Our set-up doesn't run it."}], "notes_on_the_results": {"notes_on_several_methods": [{"methods": ["PBE+D3", "revPBE+D3", "r²SCAN+D3", "HSE06+D3"], "note": "D3's coefficients change steeply with this crystal's size, which may have given it a false cell, energy, modulus or magnetic order."}]}}